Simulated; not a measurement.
{"formula": "Fr2KMn2F7", "space_group": "I4/mmm", "property": "magnetic ordering temperature, exchange couplings and magnons", "method": {"name": "r²SCAN+U (U = 1.7 eV on Mn) fit to collinear orders' energies, with a classical Monte Carlo", "program": "The DFT code and UppASD 6.0.2", "known_error": "On oxides and fluorides with a U it was mostly too low, and came within a quarter of the measured ordering temperature for 7 of 9 in our first test but only 1 of 11 in a second, where it gave 0.1 to 2 times the measured one, and it was far too high for a ferromagnetic iodide."}, "notes": ["The couplings are from the energies of collinear orders, with the relaxed crystal held. 13 runs were made, in cells of up to 24 atoms. The k-meshes have 20 to 49 points.", "The Curie–Weiss temperature is much rougher than an ordering temperature, and can have the wrong sign where couplings compete.", "A coupling's neighbours are the number of such pairs that an atom of its first site has, on average.", "With the same couplings, quantum spins S would have mean-field and Curie–Weiss temperatures (S + 1)/S times as large as these classical ones.", "With a U the couplings and magnons may still be too strong. Classical spins order too low, which can hide that in the temperature.", "The values leave out spin–orbit coupling.", "The remaining notes are on the crystal's structure and ground state.", "Nearly all the compounds of Fr from which the hull is built are copies of like elements' compounds, so a missing competing phase is likelier than usual.", "In our tests on five chlorides and bromides, the gap in r²SCAN with a U was up to 1.5 eV too narrow. We have tested no fluoride, whose gap may be several eV too narrow.", "r²SCAN+U can choose the wrong magnetic order, or give one to a crystal that really has none."], "caution": "Some of these results are doubtful; see the notes after them.", "values": {"neel_temperature_K": 45, "mean_field_temperature_K": 87, "curie_weiss_temperature_K": -93, "model_keeps_the_order": true, "magnon_bandwidth_meV": 9.0, "fastest_magnon_speed_km_per_s": 3.7, "mean_spins_with_what_they_induce_μB": {"Mn": 5.0}, "chief_couplings": [{"pair": "Mn–Mn", "distance_Å": 4.15, "neighbours": 1, "spins": "opposed", "J_meV": -5.11}, {"pair": "Mn–Mn", "distance_Å": 4.3, "neighbours": 4, "spins": "opposed", "J_meV": -4.55}, {"pair": "Mn–Mn", "distance_Å": 5.98, "neighbours": 4, "spins": "parallel", "J_meV": -0.11}, {"pair": "Mn–Mn", "distance_Å": 6.09, "neighbours": 4, "spins": "parallel", "J_meV": -0.08}]}, "structure": {"cell": {"a": 4.305, "c": 23.544}, "sites": [["Fr", "4e", 0, 0, 0.1839], ["K", "2a", 0, 0, 0], ["Mn", "4e", 0, 0, 0.4119], ["F", "2b", 0, 0, 0.5], ["F", "4e", 0, 0, 0.3226], ["F", "8g", 0, 0.5, 0.0857]], "relaxed_in": "r²SCAN+U (U = 1.7 eV on Mn)", "starting_structure": "a guess, made by putting other elements into another crystal's structure, with its cell estimated from like compounds, by learned potentials and a fit to DFT's volumes"}, "ground_state": {"method": "r²SCAN+U", "program": "dft", "energy_above_hull_meV_per_atom": 4, "magnetic_order": "antiferromagnetic"}, "notes_on_the_results": {"notes": ["They are fitted to E = −Σ J e·e over pairs of unit vectors, so a positive J favours parallel spins. There are 6 couplings, out to 8.2 Å, which take in those of longer bonds. Of the couplings, 2 are too small to tell from none, and taken as none. The fit misses the energies by 0.02 meV per spin, where those energies span 23 meV per spin.", "All of one atom's couplings add up to: Mn +22.6 meV. In such a sum each counts as positive where it favours this order. In the model, parallel spins lie 23 meV per spin above this order, with the structure held.", "In the model this order is stable against every small turn, so no spiral, canting or other order lies lower.", "In one direction its order has next to no stiffness, since its layers or chains are hardly coupled or since couplings cancel, and a lone layer or chain of such spins never quite orders. So the Monte Carlo's figure is only an estimate: the temperature at which the order spreads across the finite sample that was simulated, or across one of its layers. Whether and where the real crystal orders would depend on its anisotropy and on quantum fluctuations, which are left out.", "The magnons are from linear spin-wave theory without anisotropy. The long waves' speed in the slowest direction couldn't be settled."]}, "run_times": {"this_property": ["r²SCAN+U single point, 9 runs (spin-polarised): from 45 s (24 atoms, 32 k-points) to 3.2 min (24 atoms, 20 k-points) on 4 vCPUs (Intel Xeon), summing to 13 min.", "r²SCAN+U single point, 4 runs (24 atoms, 36 k-points, spin-polarised): 22 to 55 s each on 16 vCPUs (Intel Xeon), summing to 2.6 min.", "UppASD, classical Heisenberg Monte Carlo temperature scan with the model's ground state and spin waves (4 spins and 26 couplings per cell, supercells of some thousands of spins): 31 s on 16 vCPUs (Intel Xeon).", "Together these used 1.7 vCPU-hours."]}}